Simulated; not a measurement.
{"formula": "VS2", "space_group": "P6_3/mmc", "property": "one free layer's structure and bands, and the energy to peel it off the crystal", "method": {"name": "r²SCAN+rVV10, with HSE06 for the gap that is marked so", "program": "dft", "known_error": "Layers with moments or a Hubbard U are all but untested against measurement, and in our tests of r²SCAN+rVV10 on others its exfoliation energies lay within the wide scatter of measurements for three crystals and 35% under the one measurement for a fourth, the gaps of 11 monolayers were on average a fifth narrower than tunnelling spectra give on a substrate (which itself narrows them), and the ionisation energies of three dichalcogenides were within 0.15 eV of the usual values on a substrate, so that with the narrow gaps their affinities came out 0.4 to 0.6 eV too large, while wide-gap BN's ionisation energy was 1.5 eV too small. Those tests were all without HSE06."}, "notes": ["The layer's values leave out spin–orbit coupling.", "The free layer keeps the order of spins that it has within the crystal, though the crystal as a whole is antiferromagnetic, and no other was tried.", "The shortest contact between the crystal's layers is S–S.", "The layer was relaxed with about 14 Å of vacuum between its images, keeping its symmetry, and wasn't tested for distortions or unstable vibrations. Its cell is converged to about 0.3% by its stress, with any steps made between relaxations in fixed cells.", "The space group and the ground state are the bulk crystal's, as are the sizes of the errors in the later notes, though their warnings about the method hold for the layer too.", "The remaining notes are on the crystal's structure and ground state.", "r²SCAN+rVV10 can choose the wrong magnetic order, or give one to a crystal that really has none."], "caution": "Some of these results are doubtful; see the notes after them.", "structure": {"free_layer": {"layer_group_in_its_standard_setting": "p-3m1", "cell": {"a": 3.247, "b": 3.247, "gamma": 120.0}, "columns": ["element", "x", "y", "height_Å", "moment_within_its_sphere_μB"], "atoms": [["V", 0.0, 0.0, 0.0, 1.05], ["S", 0.3333, 0.6667, -1.428, -0.1], ["S", 0.6667, 0.3333, 1.428, -0.1]], "relaxed_in": "r²SCAN+rVV10"}, "bulk_crystal": {"cell": {"a": 3.247, "c": 12.808}, "sites": [["V", "2a", 0, 0, 0], ["S", "4f", "1/3", "2/3", 0.1113]], "relaxed_in": "r²SCAN+rVV10", "starting_structure": "a calculated one from the Alexandria database"}}, "values": {"exfoliation_energy_meV_per_Å2": 14.4, "exfoliation_energy_meV_per_atom": 44, "exfoliation_energy_from_a_better_stacking_meV_per_Å2": 22.0, "layer_band_gap_eV": 0.1, "layer_gap_is_direct": false, "layer_least_direct_gap_within_one_spin_eV": 0.41, "layer_valence_top_at": "Γ", "layer_conduction_bottom_at": "M", "layer_band_gap_hse06_eV": 0.58, "layer_ionisation_energy_eV": 5.72, "layer_electron_affinity_eV": 5.63, "layer_magnetic_order": "ferromagnetic", "layer_net_moment_μB_per_formula_unit": 1.0, "layer_thickness_between_outermost_nuclei_Å": 2.86, "layer_strain_when_freed_percent": 0.0, "layer_spacing_in_the_crystal_Å": 6.4, "shortest_contact_between_layers_Å": 3.55}, "ground_state": {"method": "r²SCAN+rVV10", "program": "dft", "energy_above_hull_meV_per_atom": 56, "magnetic_order": "antiferromagnetic"}, "notes_on_the_results": {"notes": ["Those differ slightly, which adds to the error of any difference between the runs, and can by itself fail a check.", "By an estimate from runs of rigid layers, the crystal would gain 7.7 meV/Å² by sliding its layers to another stacking.", "The edges of the layer's gap belong to opposite spins.", "Where the edges lie is less sure than the gap, since other valleys may come close.", "In HSE06, by the DFT code, at the same positions and without spin–orbit coupling, the layer's gap is 0.58 eV. The crystal's gap in HSE06 is 0.58 eV.", "The remaining notes are on the crystal's structure and ground state.", "Another structure of this formula, one from the Materials Project in space group P6_3/mmc too but with its atoms arranged differently, lies 42 meV per atom below the crystal.", "Calculated moments can open a gap as narrow as this crystal's in one that is really a metal, as r²SCAN's do in TaSe₂, though a real gap may also be wider."]}, "run_times": {"this_property": ["r²SCAN+rVV10 single point, 8 runs (spin-polarised): from 5 s (3 atoms, 100 k-points, cell with vacuum) to 39 s (6 atoms, 300 k-points) on 4 vCPUs, summing to 1.8 min.", "r²SCAN+rVV10 single point, 12 runs (6 atoms, 300 k-points, spin-polarised): 10 to 24 s each on 16 vCPUs (Intel Xeon), summing to 3.4 min.", "r²SCAN+rVV10 relaxation in a fixed cell, 2 runs (3 atoms, 100 k-points, spin-polarised, cell with vacuum, 3 steps): 6 s each on 4 vCPUs (AMD EPYC).", "r²SCAN+rVV10 single point with band energies, 2 runs (3 atoms, 289 k-points, spin-polarised, cell with vacuum): 9 s (bands at 117 k-points) and 16 s (bands at 26 k-points) on 4 vCPUs.", "HSE06 single point with band energies, 6 runs (98 k-points, spin-polarised): from 16 s (3 atoms, bands at 4 k-points, cell with vacuum) to 54 s (6 atoms, bands at 6 k-points) on 16 vCPUs (Intel Xeon), summing to 2.7 min.", "PBEsol+U single point, 4 runs (spin-polarised): from 2 s (3 atoms, 25 k-points, cell with vacuum) to 25 s (6 atoms, 50 k-points) on 4 vCPUs, summing to 46 s.", "PBEsol+U search for the lowest filling of the orbitals, 2 runs (spin-polarised, light settings): 21 s (3 atoms, 25 k-points, cell with vacuum) and 84 s (6 atoms, 50 k-points) on 4 vCPUs.", "PBEsol+U single point, 4 runs (spin-polarised): from 3 s to 7 s (both of those: 3 atoms, 25 k-points, cell with vacuum) on 4 vCPUs, summing to 20 s.", "Together these used 2.0 vCPU-hours."]}}